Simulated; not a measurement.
{"formula": "Sr2USe4", "space_group": "Pbam", "property": "orbital make-up of the electronic states", "method": {"name": "r²SCAN+rVV10, with Löwdin's projections of the states", "program": "our DFT code", "known_error": "In our tests on 61 crystals, our DFT code and VASP agreed within 0.05 eV on a centre and 1 point on a share nine times in ten, but another choice of orbitals often changes a share by 10 to 60% of itself, and typically moves a centre by 0.1 eV, or by 0.3 for an early metal's d and 0.7 for a metal's p."}, "notes": ["Our DFT code projects the states on free atoms' orbitals, made orthogonal by Löwdin's method, and our own script averages over energy, so counts and shares are approximate.", "A shell's centre is the mean energy of the middle 80% of its filled states, over all its element's atoms, and its marks are the means around their 10% and 90% points. Its count includes its share of the bonds, so a formally empty shell has one too.", "Energies are from the valence-band top, and states are counted down to −12 eV, or −17 for U 6d and Se 4p. A shell may have gaps between its marks, so its centre is a mean and needn't be a level. Weight in a distant band can pull a mark far out, and the centre too.", "In reality the 5f states of U are much changed by spin–orbit coupling and by correlation, which are left out, so their figures are only a rough guide.", "The shares of the highest filled and the lowest empty state are means over any states that are degenerate with them. Those within 0.3 eV can differ, since a flatter band nearby can outweigh that state.", "The rest of the states lies in shells that aren't named, such as most elements' outer s, or in no orbital, as between the atoms. Most metals' empty p shells aren't projected on, so their neighbours' counts and shares take in part of that weight.", "The empty d shell of Sr is projected on for the shares, and not for the counts.", "The d shells of Sr and U are wide enough to take in part of the neighbours' states, so their weight in the filled states can be too high.", "These states are calculated without spin–orbit coupling, which would split Se 4p.", "The remaining notes are on the crystal's structure and ground state.", "A partly filled 5f shell has several states in r²SCAN, and a calculation can end in one that is up to 0.1 eV per atom above the lowest, with another gap and another ranking of the magnetic orders.", "The ground state's moments on uranium are the spins alone, without the orbital moments that spin–orbit coupling brings. The real moments on uranium, and their order, may be quite different, or they may vanish.", "r²SCAN puts the filled 5f levels of uranium too high and the empty ones too low, so the real gap may be much wider than r²SCAN's.", "With spin–orbit coupling a gap in r²SCAN+rVV10 is usually too narrow, so it needn't be nearer the real one than the gap without.", "r²SCAN+rVV10 can choose the wrong magnetic order, or give one to a crystal that really has none."], "caution": "The crystal's structure or ground state is in some doubt; see the notes after the results.", "structure": {"cell": {"a": 7.658, "b": 12.487, "c": 4.388}, "sites": [["Sr", "4g", 0.088, 0.3169, 0], ["U", "2b", 0, 0, 0.5], ["Se", "4g", 0.2345, 0.0488, 0], ["Se", "4h", 0.1319, 0.7928, 0.5]], "relaxed_in": "r²SCAN+rVV10", "starting_structure": "a calculated one from the Alexandria database"}, "values": {"filled_shells": {"U 6d": {"electrons_per_atom": 2.3, "centre_eV": null, "lower_mark_eV": null, "upper_mark_eV": -2.1}, "U 5f": {"electrons_per_atom": 2.9, "centre_eV": -0.83, "lower_mark_eV": -2.2, "upper_mark_eV": -0.2}, "Se 4p": {"electrons_per_atom": 4.9, "centre_eV": -2.53, "lower_mark_eV": -3.7, "upper_mark_eV": -1.5}}, "shares_within_0.3_eV_of_the_valence_band_top_percent": {"U 5f": 84, "Se 4p": 11, "U 6d": 2, "Sr 4d": 2, "the rest": 1}, "shares_within_0.3_eV_of_the_conduction_band_bottom_percent": {"U 5f": 78, "Se 4p": 14, "Sr 4d": 5, "U 6d": 1, "the rest": 2}, "shares_of_the_highest_filled_state_percent": {"U 5f": 79, "Se 4p": 19, "the rest": 1}, "shares_of_the_lowest_empty_state_percent": {"U 5f": 80, "Se 4p": 9, "Sr 4d": 8, "U 6d": 1, "the rest": 2}}, "ground_state": {"method": "r²SCAN+rVV10", "program": "our DFT code", "energy_above_hull_meV_per_atom": 19, "magnetic_order": "antiferromagnetic", "kind_of_order_is_decided_in_this_method": false}, "notes_on_the_results": {"notes": ["Part of U 6d lies far down, among the s bands, which pull its lower mark down to −12.6 eV, and can pull its centre too, which comes out at −4.30 eV, so neither is given as a value.", "The remaining notes are on the crystal's structure and ground state.", "The magnetic order is undecided, since the lowest states are too close to rank with confidence.", "The gap depends on the order: in r²SCAN+rVV10 and on the same k-points, another state, with a net moment of 2.0 μB per formula unit, has a gap that is 0.08 eV narrower."]}, "run_times": {"this_property": ["Our DFT code, r²SCAN+rVV10 single point with density of states, 2 runs (14 atoms, 84 k-points, 520-point k-mesh for the density of states, spin-polarised): 3.3 to 4.9 min each on 16 vCPUs (Intel Xeon).", "Of these, the runs added for the analysis of the shells (methods run: r²SCAN+rVV10) used 53 vCPU-minutes.", "Of these, the runs added for the analysis of the band edges (methods run: r²SCAN+rVV10) used 78 vCPU-minutes.", "A calculation may also rest on runs that weren't added for it."]}}